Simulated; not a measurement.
{"formula": "Zr3Ti4As4", "space_group": "Immm", "property": "optical response and colour of a metal", "method": {"name": "r²SCAN", "program": "dft", "known_error": "In our tests on 21 metals, its reflectance near 633 nm missed the measured one by 4 percentage points in the median, but by 19 to 28 in copper, TiN and AuAl₂, and in an earlier test by 38 in VN."}, "notes": ["The spectrum is that of independent particles, without local fields or spin–orbit coupling. The free electrons' damping isn't calculated, but taken as 0.1 eV. The transitions between bands are smeared by 0.1 eV, and their lifetimes, which would smooth peaks and dips, are left out.", "A reflectance is a flat surface's at normal incidence, and the colour is that of its mirror reflection in daylight. They and ε are means over polarisations. The film is free-standing and has that mean ε, and the sunlight is AM1.5G. The sphere is far smaller than the wavelength, and a value for a range is a mean over photon energy.", "The lowest plasmon is taken as the first energy at which ε₁ rises through zero with an ε₂ under 2, or under 5 if that zero is sharp. The strongest peak of energy loss can lie far higher. Over 8 eV ε₁ often grazes zero, so the plasmon can be many eV wide, and another zero could have counted. Its energy hasn't been tested against measurement."], "values": {"unscreened_plasma_energy_of_free_electrons_eV": 2.78, "least_unscreened_plasma_energy_over_polarisations_eV": 2.64, "polarisation_of_plasmon_and_onset": "none, as they are those of the mean ε", "lowest_plasmon_eV": 18.82, "interband_onset_eV": null, "reflectance_percent": {"450 nm": 46, "550 nm": 49, "633 nm": 51, "650 nm": 52}, "permittivity_at_633_nm": {"ε1": 2.4, "ε2": 19}, "interband_ε2": {"0.5 eV": 42, "0.75 eV": 37, "1 eV": 31, "1.25 eV": 29, "1.5 eV": 26, "2 eV": 19, "3 eV": 13, "5 eV": 9.4}, "colour_CIELAB": {"L*": 76, "a*": 1, "b*": 4, "C*": 4}, "sunlight_absorbed_by_an_opaque_piece_percent": 47, "daylight_through_a_10_nm_film_percent": 26, "width_of_hyperbolic_range_eV": 0.0, "absorption_of_a_small_sphere_in_water_um2_per_um3": {"400 to 700 nm": 15, "700 to 1350 nm": 5.0}, "mean_interband_ε2_from_800_to_2500_nm": 33}, "structure": {"cell": {"a": 3.599, "b": 7.703, "c": 14.13}, "sites": [["Zr", "2a", 0, 0, 0], ["Zr", "4j", 0.5, 0, 0.3902], ["Ti", "8l", 0, 0.3085, 0.3275], ["As", "4h", 0, 0.2067, 0.5], ["As", "4i", 0, 0, 0.2422]], "relaxed_in": "r²SCAN", "starting_structure": "a calculated one from the Alexandria database"}, "ground_state": {"method": "r²SCAN", "program": "dft", "energy_above_hull_meV_per_atom": 96, "magnetic_order": "none"}, "notes_on_the_results": {"notes": ["The free electrons' plasma energy is 2.78 eV (2.9 along a, 2.8 along b and 2.6 along c). The mean ε₁ first rises through zero at 0.53 eV, but with an ε₂ of 46 that is too damped to count as a plasmon. The lowest zero that is sharp, or has little loss, is the plasmon at 18.82 eV.", "The mean ε₂ of the transitions between bands is already over 1 at 0.3 eV, the lowest energy that is looked at, so no onset is given. A clear window, in which it stays under 1 just above the plasmon, is looked for only where the plasmon lies under 5 eV.", "At 633 nm, depending on the polarisation, it reflects 48% along a, 53% along b and 52% along c, a contrast of 5 points.", "The absorption of a small sphere of it in water has no strong, clear peak between 0.5 and 5 eV, but rises to 46 μm² per μm³ by 5 eV. The sphere's plasmon needs ε₁ near −3.5 and a small ε₂.", "From 5.78 eV to 6.37 eV, ε₁ is negative for one polarisation and positive for another, and that is the widest of several such stretches. But to count as hyperbolic it has to be larger in size than ε₂ in both, and no such range is 0.05 eV wide. Within that stretch it comes nearest at 6.22 eV, where ε is 0.73 + 9.4i along a, −0.79 + 11i along b and −0.53 + 9.6i along c."]}, "run_times": {"this_property": ["r²SCAN single point with independent-particle optics (11 atoms, 288 k-points, 144-point k-mesh for the optics, 166 bands, k·p interpolation between the k-points): 3.7 min on 4 vCPUs (Intel Xeon)."]}}